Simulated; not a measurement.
{"series": "Zr in place of Rh at the grain boundaries of RhAl (CsCl type)", "what_changes": "the boundary", "about": "These values are gathered from the members' own records, and the series may have further members that aren't given here. A pair of members is compared in the methods that have both. The methods disagree on it if two put it in opposite orders, each by more than any stated margin, and it's otherwise too close to tell if one is within that margin. Signs are counted likewise. A percentage is null where the mean size is within the margin. Agreement between methods doesn't show that they're right.", "quantities": [{"quantity": "segregation energy, in eV: the guest's lowest form at the boundary less its lowest in the bulk, so negative where it's bound", "methods_and_checks": ["r²SCAN relaxations, from a learned potential's search, with the other methods as single points on those structures, scaled to their own lattices. They're at 0 K, with one guest in a small periodic cell. A guest is kept to its named sort of site, in the bulk too, though it may prefer another. In our tests on 6 cases in conducting compounds, twice the area moved the lowest segregation energy by 0.03 eV on average (3% of the mean size, and at most 0.05 eV), and the change in the work of separation by 0.02 eV on average (2% of the mean size, and at most 0.03 eV). Harder searches on other potentials found a form over 0.05 eV lower, in the bulk or at the boundary, in 1 of 20 random cases, and on the faces in 1 of 20. The wider cells were of NiAl, RuAl and TiN, the searches were in those, ZrN and TaN, and neither had a silicide or an antisite. Too few measurements could be compared to pass or fail our segregation energies in conducting compounds. Against the only one, a loosely measured free energy in NiAl, r²SCAN bound the guest too strongly, by 438% of the measured size."], "members": [{"member": "Σ3 (112)[1-10] symmetric tilt boundary", "r²SCAN": -1.39, "PBEsol": -1.29, "RPBE": -1.2}, {"member": "Σ5 (310)[001] symmetric tilt boundary", "r²SCAN": -2.74, "PBEsol": -2.56, "RPBE": -2.36}, {"member": "Σ3 (111)[1-10] symmetric tilt boundary", "r²SCAN": -2.45, "PBEsol": -2.29, "RPBE": -2.14}], "agreement": {"margin": 0.05, "all methods": {"on_each_member's_sign": {"agree": 3, "disagree": 0}, "on_each_pair's_order": {"agree": 3, "disagree": 0}}, "PBEsol against r²SCAN": {"on_each_member's_sign": {"agree": 3, "disagree": 0}, "on_each_pair's_order": {"agree": 3, "disagree": 0}, "mean_difference": 0.147, "mean_absolute_difference_as_percent_of_the_mean_size": 6.7, "mean_absolute_difference_in_changes_between_members_as_percent_of_their_mean_size": 5.9}, "RPBE against r²SCAN": {"on_each_member's_sign": {"agree": 3, "disagree": 0}, "on_each_pair's_order": {"agree": 3, "disagree": 0}, "mean_difference": 0.293, "mean_absolute_difference_as_percent_of_the_mean_size": 13.4, "mean_absolute_difference_in_changes_between_members_as_percent_of_their_mean_size": 14.1}}}, {"quantity": "change in the ideal work of separation, in eV for each guest, when the boundary is parted into two free faces, with the guest in its lowest form on or just under either face", "methods_and_checks": ["r²SCAN relaxations, from a learned potential's search, with the other methods as single points on those structures, scaled to their own lattices. They're at 0 K, with one guest in a small periodic cell. A guest is kept to its named sort of site, in the bulk too, though it may prefer another. In our tests on 6 cases in conducting compounds, twice the area moved the lowest segregation energy by 0.03 eV on average (3% of the mean size, and at most 0.05 eV), and the change in the work of separation by 0.02 eV on average (2% of the mean size, and at most 0.03 eV). Harder searches on other potentials found a form over 0.05 eV lower, in the bulk or at the boundary, in 1 of 20 random cases, and on the faces in 1 of 20. The wider cells were of NiAl, RuAl and TiN, the searches were in those, ZrN and TaN, and neither had a silicide or an antisite. Too few measurements could be compared to pass or fail our changes to cohesion in conducting compounds. r²SCAN had the right sign for 0 of 2 guests that mechanical tests find to strengthen NiAl's boundaries, or for 2 of 2 with the guest left where the cut finds it. No other compound was checked."], "members": [{"member": "Σ3 (112)[1-10] symmetric tilt boundary", "r²SCAN": -1.65, "PBEsol": -1.64, "RPBE": -1.17}, {"member": "Σ5 (310)[001] symmetric tilt boundary", "r²SCAN": -0.35, "PBEsol": -0.37, "RPBE": -0.08}, {"member": "Σ3 (111)[1-10] symmetric tilt boundary", "note": "So its faces are metastable, and the value of a guest that disturbs them is unsure by up to about 0.3 eV. ", "r²SCAN": -1.44, "PBEsol": -1.53, "RPBE": -1.08}], "agreement": {"margin": 0.05, "all methods": {"on_each_member's_sign": {"agree": 3, "disagree": 0}, "on_each_pair's_order": {"agree": 3, "disagree": 0}}, "PBEsol against r²SCAN": {"on_each_member's_sign": {"agree": 3, "disagree": 0}, "on_each_pair's_order": {"agree": 3, "disagree": 0}, "mean_difference": -0.0333, "mean_absolute_difference_as_percent_of_the_mean_size": 3.5, "mean_absolute_difference_in_changes_between_members_as_percent_of_their_mean_size": 7.7}, "RPBE against r²SCAN": {"on_each_member's_sign": {"agree": 3, "disagree": 0}, "on_each_pair's_order": {"agree": 3, "disagree": 0}, "mean_difference": 0.37, "mean_absolute_difference_as_percent_of_the_mean_size": 32.3, "mean_absolute_difference_in_changes_between_members_as_percent_of_their_mean_size": 16.2}}}]}